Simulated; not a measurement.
{"formula": "Sr2Ir2Ge", "space_group": "C2/c", "property": "plasma frequency and Fermi velocity", "method": {"name": "r²SCAN", "program": "The DFT code and BoltzTraP2 26.3.1", "known_error": "In our tests on 28 metals, its plasma frequencies missed the measured ones by 13% in the median and were mostly too high, most of all in the magnets Fe and FeSn, at 1.7 and 2.6 times the measured."}, "notes": ["BoltzTraP2 interpolated the bands from 642 irreducible k-points. The sums over the Fermi surface are at 300 K, without spin–orbit coupling. The plasma frequency is Drude's, unscreened. All electrons are taken to have one mean free path λ, which isn't calculated. Correlations that make electrons heavier are left out."], "structure": {"cell": {"a": 9.849, "b": 6.149, "c": 7.703, "beta": 100.82}, "sites": [["Sr", "8f", 0.1463, 0.1356, 0.1382], ["Ir", "8f", 0.1377, 0.3514, 0.51], ["Ge", "4e", 0, 0.5703, 0.25]], "relaxed_in": "r²SCAN", "starting_structure": "a calculated one from the Open Quantum Materials Database"}, "values": {"plasma_frequency_eV": 1.77, "rms_fermi_velocity_1e5_m_per_s": 3.7, "resistivity_times_mean_free_path_1e-16_ohm_m2": 63.7, "lowest_plasma_frequency_eV": 1.11, "highest_plasma_frequency_eV": 2.55, "resistivity_times_mean_free_path_along_best_axis_1e-16_ohm_m2": 33.6, "resistivity_times_mean_free_path_along_worst_axis_1e-16_ohm_m2": 142}, "ground_state": {"method": "r²SCAN", "program": "dft", "energy_above_hull_meV_per_atom": 0, "magnetic_order": "none"}, "notes_on_the_results": {"notes": ["The plasma frequency is 2.55 eV at 5° from c, 1.31 along b and 1.11 at 5° from the normal to the bc plane, with a root mean square of 1.77. On their own k-mesh, these sums have 0.20 states per eV and atom at the Fermi level.", "The resistivity times λ is 33.6 × 10⁻¹⁶ Ω m² at 6° from c, 97.6 along b and 142 at 6° from the normal to the bc plane, with a harmonic mean of 63.7."]}, "run_times": {"this_property": ["r²SCAN single point with band energies, 5 runs (10 atoms, 192 k-points): from 10 s (bands at 88 k-points) to 32 s (bands at 642 k-points) on 16 vCPUs (AMD EPYC), summing to 1.9 min.", "BoltzTraP2, band interpolation and Boltzmann transport, 3 runs (10 atoms, 4 bands): from 3 s (88 irreducible k-points) to 6 s (642 irreducible k-points) on 4 vCPUs (AMD EPYC), summing to 13 s.", "Together these used 30 vCPU-minutes."]}}